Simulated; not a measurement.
{"formula": "Sc6CuAg5", "space_group": "Immm", "property": "electric field gradients and quadrupole couplings", "method": {"name": "r²SCAN", "program": "dft", "known_error": "In our tests on 74 crystals, 83 quadrupole couplings of various elements lay typically 10% from the measured ones, and within 25% four times in five, though small ones can be far off."}, "notes": ["The gradients are for atoms at rest. Vzz is the tensor's principal value of largest size. A coupling is the size of eQVzz/h, for the isotope's tabulated quadrupole moment Q (Stone, IAEA, INDC(NDS)-0833, 2021). A site's number counts its element's sites in the structure's order."], "caution": "Some of these results are doubtful; see the notes after them.", "structure": {"cell": {"a": 4.781, "b": 6.797, "c": 14.352}, "sites": [["Sc", "4g", 0, 0.2396, 0], ["Sc", "8l", 0, 0.2554, 0.3377], ["Cu", "2b", 0, 0.5, 0.5], ["Ag", "2c", 0.5, 0.5, 0], ["Ag", "4i", 0, 0, 0.1716], ["Ag", "4j", 0.5, 0, 0.3325]], "relaxed_in": "r²SCAN", "starting_structure": "a calculated one from the Alexandria database"}, "values": {"sites": {"Sc1": {"Vzz_1e21_V_per_m2": 0.18, "asymmetry": 0.71, "isotope": "45Sc", "quadrupole_coupling_size_MHz": 0.957, "highest_NQR_line_MHz": 0.194}, "Sc2": {"Vzz_1e21_V_per_m2": -0.15, "asymmetry": 0.23, "isotope": "45Sc", "quadrupole_coupling_size_MHz": 0.807, "highest_NQR_line_MHz": 0.172}, "Cu": {"Vzz_1e21_V_per_m2": 0.41, "asymmetry": 0.46, "Vzz_axis": "along c", "isotope": "63Cu", "quadrupole_coupling_size_MHz": 2.17, "highest_NQR_line_MHz": 1.12}, "Ag1": {"Vzz_1e21_V_per_m2": -1.94, "asymmetry": 0.97}, "Ag2": {"Vzz_1e21_V_per_m2": 0.84, "asymmetry": 0.94}, "Ag3": {"Vzz_1e21_V_per_m2": null}}}, "ground_state": {"method": "r²SCAN", "program": "dft", "energy_above_hull_meV_per_atom": 8, "magnetic_order": "none"}, "notes_on_the_results": {"notes": ["In 10²¹ V/m², Vzz comes out as −0.41 (asymmetry 0.69) at Ag3. That isn't given as a value, since it changes much with the k-points.", "At Cu, a coarser mesh of k-points changes the gradient by 12%.", "By Löwdin's projections, Cu's d orbitals hold 9.70 electrons, and dxy + dx²−y² − (dxz + dyz)/2 − dz² is 0.00, with z along the axis of Vzz. These counts move charge from anions to cations, so they compare only between sites with like neighbours, and to about 0.03 electron. A positive imbalance makes Vzz more positive, but uneven p orbitals, which aren't counted, often outweigh it.", "At Sc1, Sc2, Ag1 and Ag2, a coarser mesh of k-points may change the gradient by up to a quarter, or by 0.04 × 10²¹ V/m² where it is small.", "Where the asymmetry is near 1, Vzz's sign and axis say little."]}, "run_times": {"this_property": ["r²SCAN single point with electric field gradients, 2 runs (12 atoms): 16 s (432 k-points) and 23 s (960 k-points) on 16 vCPUs (AMD EPYC).", "r²SCAN single point (12 atoms, 432 k-points): 18 s on 16 vCPUs (AMD EPYC).", "Together these used 15 vCPU-minutes."]}}